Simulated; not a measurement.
{"material": "amorphous SiO₂/largely crystalline HfO₂ with an oxide layer of 50% Cs and 50% Te", "family": "dipole layers between amorphous silica and largely crystalline hafnia", "design": {"dopant": "Te", "codopant": "Cs", "share": 50}, "added_cations_1e14_per_cm2": {"Cs": 3.63, "Te": 3.63}, "method": "Learned potentials made this structure. NEP89 quenched the two films, and PET-MAD relaxed them, and then, with every mass set to 25 u, melted the middle of the stack at 5000 K, held it at 3200 K for 4.5 ps, cooled it to 1400 K in 9 ps and then to 100 K, and relaxed it. r²SCAN at 500 eV (PAW, Γ point, dipole correction) then relaxed it for up to 12 steps, towards 0.12 eV/Å. Atoms tagged 0 stayed where the potentials put them, and those tagged 2 moved as one body. The undoped stacks' and crystalline oxides' values were calculated beforehand in the DFT code, with the same PAW files. A threshold shift is the vacuum step of a blank, which is the same stack with a layer of HfO₂, less this stack's.", "check_against_measurements": "This method missed its check: for six elements, differences between mean shifts were 0.32 V off, where 0.25 was allowed and predicting no change gives 0.44. That supports a large change's direction, and not its size. The other quantities are unchecked. No measured shift was compared for Cs. No measured shift was compared for Te.", "limits": "There is no silicon channel, gate metal or fixed charge, and the layer was put at the interface by hand. The potentials have no explicit long-range electrostatics. PET-MAD's energies favour large dipoles more than r²SCAN's do, so it probably exaggerates differences between layers. The slab's free faces can set its gap. The melt's height is fixed by an assumed volume for each oxide, which the added thickness mostly repeats.", "note": "This is one small glass. Its step scatters from glass to glass by 0.6 to 1.2 V, depending on the layer, so only the mean of many is a prediction. A state's shares are as the DFT code divides it among the atoms, and another division would give other shares.", "zero_of_the_shifts": "The blank only adds HfO₂ to HfO₂, which should shift nothing, yet its vacuum step lies 0.26 ± 0.05 V from that of the stack with no layer, for an unknown cause. So the zero of these shifts is unsure by about that much, and those from the blank were mostly more negative than the measured ones.", "threshold_shift_of_all_cells_V": {"mean": -1.445, "standard_error": 0.093, "cells": 127, "mean_from_the_stack_with_no_layer": -1.183}, "r2SCAN": {"vacuum_step_hafnia_less_silica_eV": 0.871, "slab_gap_eV": 3.021, "highest_filled_state_shares": {"O": 0.91, "Si": 0.0, "Hf": 0.04, "Te": 0.04, "Cs": 0.0}, "lowest_empty_state_shares": {"O": 0.46, "Si": 0.05, "Hf": 0.02, "Te": 0.45, "Cs": 0.03}, "threshold_shift_V": -2.662, "largest_force_left_eV_per_angstrom": 0.928, "dopants": {"Cs": {"effective_coordination_number": 5.4, "oxygen_bond_angstrom": 3.07, "share_of_its_oxygens_on_Si": 0.42, "share_of_its_oxygens_on_Hf": 0.47}, "Te": {"effective_coordination_number": 3.21, "oxygen_bond_angstrom": 1.93, "share_of_its_oxygens_on_Si": 0.23, "share_of_its_oxygens_on_Hf": 0.54}}, "Si_O_Si_bridges": 46, "oxygens_on_one_Si": 4, "O_O_bonds": 0}, "structure_from_the_learned_potentials": {"cell_angstrom": [10.5, 10.5, 30.0], "elements": "O O Si O Si O Si O O O O Si O Si O O Si O O O O O O Si O O O O Si O O O Si Si Si O O Si O O Si O Si O O Si Si O O Si O Si Si O Si Si O O O O O O O O O O O Si O O Si Si Hf O O Hf O Hf Hf O O O O O O Hf O Hf O O O O O Hf Hf O Hf Hf O O Hf Hf O O Hf Hf Hf O O Hf O Hf O O O O O O Hf Hf O O O Hf O Hf O O O O O O O O O O O O Hf O O O Hf Hf O O O O O Te Cs Cs Te O O O Cs Te O O Te Cs", "tags": "111000110001001010101111110011110111101001001100010100001011100110110101222222112212222211212222122111211211212111222212121211211121111121121121111111111111111111", "positions_angstrom": [[6.712, 1.379, 11.432], [6.29, 5.708, 10.44], [1.187, 5.465, 10.473], [10.055, 2.446, 8.908], [4.059, 4.326, 5.957], [10.076, 6.903, 7.749], [5.02, 6.756, 10.381], [8.383, 0.781, 13.439], [9.13, 8.247, 5.871], [6.52, 6.773, 7.712], [8.006, 0.011, 5.803], [3.782, 9.054, 11.204], [5.602, 4.932, 5.892], [1.937, 6.441, 5.65], [1.265, 6.87, 9.632], [5.473, 0.71, 6.54], [5.331, 2.939, 13.959], [7.048, 4.171, 7.944], [4.964, 2.113, 15.289], [9.766, 10.467, 7.656], [8.792, 0.252, 10.037], [5.664, 8.128, 9.855], [3.555, 9.542, 9.632], [3.151, 0.626, 9.35], [4.968, 3.786, 9.51], [1.393, 5.762, 12.033], [3.003, 5.303, 5.112], [2.064, 6.485, 7.275], [9.431, 10.069, 13.181], [6.985, 2.926, 13.503], [2.283, 4.368, 9.851], [4.935, 4.49, 14.015], [3.913, 1.186, 6.384], [9.028, 9.192, 10.466], [6.504, 4.311, 9.492], [4.845, 10.063, 11.925], [3.991, 6.181, 9.326], [9.46, 9.825, 6.166], [7.783, 3.662, 10.191], [7.665, 1.368, 7.997], [1.809, 9.397, 5.907], [8.202, 8.056, 9.645], [6.841, 5.403, 6.889], [6.835, 9.361, 7.916], [8.718, 9.043, 12.081], [9.39, 3.326, 10.25], [6.793, 7.977, 8.771], [0.389, 10.054, 5.382], [3.007, 0.001, 5.674], [5.109, 1.148, 11.557], [3.948, 2.685, 5.665], [3.638, 4.629, 9.015], [1.074, 7.456, 8.11], [0.328, 6.162, 5.345], [9.141, 1.09, 8.672], [9.542, 6.713, 6.223], [2.33, 9.27, 11.875], [3.537, 4.511, 7.438], [4.284, 1.423, 10.2], [4.586, 2.132, 12.721], [10.237, 4.686, 10.317], [3.166, 1.264, 7.829], [1.465, 8.93, 7.47], [0.243, 0.156, 12.409], [4.191, 7.48, 11.586], [2.218, 7.992, 5.145], [0.145, 9.066, 10.327], [7.835, 1.965, 12.467], [8.254, 5.712, 6.109], [1.703, 0.722, 10.139], [6.946, 0.243, 7.046], [1.116, 10.079, 11.168], [9.946, 8.822, 24.451], [2.942, 2.325, 22.882], [8.191, 4.729, 24.878], [8.195, 0.915, 23.363], [9.941, 2.327, 22.879], [4.693, 0.915, 23.366], [8.278, 5.253, 19.693], [8.215, 1.133, 21.185], [2.943, 7.573, 22.866], [1.194, 9.967, 24.883], [1.198, 8.976, 21.074], [8.197, 9.971, 24.884], [9.945, 5.046, 23.063], [6.445, 8.824, 24.455], [6.443, 10.3, 23.074], [1.196, 6.161, 23.346], [6.441, 9.27, 19.174], [2.885, 9.408, 19.219], [4.691, 9.971, 24.889], [1.37, 5.1, 17.099], [9.949, 7.573, 22.863], [2.945, 3.578, 24.464], [6.444, 3.582, 24.459], [8.192, 2.285, 24.835], [2.914, 2.632, 20.741], [9.943, 3.58, 24.461], [9.946, 10.3, 23.067], [8.257, 6.442, 21.29], [4.763, 10.421, 19.453], [3.801, 2.004, 17.073], [4.696, 2.283, 24.839], [4.771, 3.675, 20.742], [6.415, 7.792, 20.672], [1.194, 0.914, 23.361], [9.94, 2.601, 20.709], [2.005, 4.108, 14.326], [1.194, 7.525, 24.822], [9.98, 7.852, 20.742], [1.195, 4.723, 24.879], [1.14, 5.251, 19.478], [9.875, 4.0, 19.116], [4.684, 6.454, 21.142], [6.444, 5.047, 23.058], [8.197, 7.531, 24.817], [6.44, 2.326, 22.879], [2.946, 5.044, 23.065], [2.963, 7.807, 20.702], [8.195, 6.164, 23.344], [7.63, 7.842, 15.468], [4.696, 4.728, 24.88], [1.142, 6.397, 21.221], [2.944, 8.822, 24.454], [1.247, 1.198, 21.221], [8.215, 10.367, 19.455], [1.19, 2.28, 24.836], [4.686, 8.94, 20.891], [4.787, 3.551, 17.674], [4.534, 0.251, 17.401], [6.446, 7.576, 22.865], [3.101, 6.758, 14.285], [8.232, 10.148, 17.132], [4.672, 1.198, 21.143], [10.065, 9.244, 19.143], [9.967, 1.221, 19.23], [4.698, 7.53, 24.817], [8.224, 8.936, 20.902], [6.557, 2.532, 20.752], [2.944, 10.298, 23.07], [6.681, 4.019, 19.223], [2.872, 1.476, 19.061], [4.695, 6.162, 23.344], [1.176, 10.431, 19.664], [9.806, 9.4, 14.596], [2.888, 4.145, 19.297], [2.544, 6.71, 19.109], [1.893, 2.285, 16.391], [6.837, 6.582, 19.146], [0.918, 3.801, 15.884], [8.033, 6.002, 13.125], [5.33, 9.449, 14.95], [4.788, 4.854, 19.152], [9.196, 2.569, 11.725], [6.565, 1.256, 19.215], [8.248, 3.698, 21.101], [2.188, 7.998, 16.667], [3.119, 5.317, 13.207], [1.151, 3.708, 20.939], [9.921, 6.519, 19.218], [9.013, 8.67, 16.319], [7.691, 2.557, 16.769]]}, "structure_after_r2SCAN": {"cell_angstrom": [10.5, 10.5, 30.0], "elements": "O O Si O Si O Si O O O O Si O Si O O Si O O O O O O Si O O O O Si O O O Si Si Si O O Si O O Si O Si O O Si Si O O Si O Si Si O Si Si O O O O O O O O O O O Si O O Si Si Hf O O Hf O Hf Hf O O O O O O Hf O Hf O O O O O Hf Hf O Hf Hf O O Hf Hf O O Hf Hf Hf O O Hf O Hf O O O O O O Hf Hf O O O Hf O Hf O O O O O O O O O O O O Hf O O O Hf Hf O O O O O Te Cs Cs Te O O O Cs Te O O Te Cs", "tags": "111000110001001010101111110011110111101001001100010100001011100110110101222222112212222211212222122111211211212111222212121211211121111121121121111111111111111111", "positions_angstrom": [[6.825, 1.225, 11.458], [6.302, 5.638, 10.448], [1.172, 5.427, 10.424], [10.055, 2.446, 8.908], [4.059, 4.326, 5.957], [10.076, 6.903, 7.749], [5.045, 6.703, 10.42], [8.559, 0.814, 13.399], [9.13, 8.247, 5.871], [6.52, 6.773, 7.712], [8.006, 0.011, 5.803], [3.812, 8.994, 11.215], [5.602, 4.932, 5.892], [1.937, 6.441, 5.65], [1.28, 6.858, 9.619], [5.473, 0.71, 6.54], [5.507, 2.853, 13.898], [7.048, 4.171, 7.944], [5.475, 1.869, 15.142], [9.766, 10.467, 7.656], [8.809, 0.249, 10.019], [5.695, 8.072, 9.88], [3.613, 9.487, 9.618], [3.268, 0.581, 9.33], [4.958, 3.737, 9.482], [1.342, 5.604, 11.986], [3.003, 5.303, 5.112], [2.064, 6.485, 7.275], [9.622, 10.129, 13.055], [7.111, 3.01, 13.337], [2.246, 4.33, 9.772], [4.861, 4.3, 14.118], [3.913, 1.186, 6.384], [9.079, 9.189, 10.419], [6.494, 4.266, 9.498], [4.868, 10.0, 11.945], [4.012, 6.139, 9.353], [9.46, 9.825, 6.166], [7.757, 3.542, 10.152], [7.665, 1.368, 7.997], [1.809, 9.397, 5.907], [8.227, 8.07, 9.608], [6.841, 5.403, 6.889], [6.835, 9.361, 7.916], [8.846, 9.063, 12.041], [9.388, 3.341, 10.206], [6.793, 7.977, 8.771], [0.389, 10.054, 5.382], [3.007, 0.001, 5.674], [5.212, 1.055, 11.552], [3.948, 2.685, 5.665], [3.637, 4.603, 9.019], [1.074, 7.456, 8.11], [0.328, 6.162, 5.345], [9.141, 1.09, 8.672], [9.542, 6.713, 6.223], [2.328, 9.229, 11.802], [3.537, 4.511, 7.438], [4.459, 1.322, 10.141], [4.708, 2.116, 12.644], [10.178, 4.732, 10.187], [3.166, 1.264, 7.829], [1.465, 8.93, 7.47], [0.327, 0.285, 12.204], [4.204, 7.432, 11.596], [2.218, 7.992, 5.145], [0.194, 9.09, 10.195], [7.936, 1.961, 12.406], [8.254, 5.712, 6.109], [1.815, 0.729, 10.062], [6.946, 0.243, 7.046], [1.19, 10.084, 11.041], [11.523, 8.58, 24.233], [4.52, 2.082, 22.665], [9.768, 4.486, 24.66], [9.772, 0.672, 23.145], [11.518, 2.085, 22.662], [6.27, 0.672, 23.148], [9.841, 5.005, 19.428], [9.791, 0.915, 20.983], [4.52, 7.33, 22.648], [2.771, 9.724, 24.665], [2.761, 8.712, 20.874], [9.774, 9.729, 24.666], [11.522, 4.803, 22.846], [8.022, 8.581, 24.237], [8.02, 10.057, 22.856], [2.773, 5.918, 23.128], [7.965, 9.0, 18.968], [4.475, 9.109, 19.007], [6.268, 9.728, 24.671], [2.652, 4.975, 17.044], [11.526, 7.331, 22.646], [4.522, 3.336, 24.246], [8.021, 3.339, 24.241], [9.769, 2.043, 24.617], [4.435, 2.367, 20.554], [11.52, 3.337, 24.244], [11.523, 10.057, 22.85], [9.826, 6.171, 21.046], [6.34, 10.183, 19.269], [4.921, 2.037, 17.16], [6.273, 2.041, 24.622], [6.28, 3.422, 20.424], [7.97, 7.524, 20.472], [2.771, 0.671, 23.144], [11.516, 2.297, 20.502], [1.834, 3.962, 14.491], [2.771, 7.282, 24.604], [11.548, 7.57, 20.538], [2.772, 4.48, 24.662], [2.766, 5.008, 19.253], [11.478, 3.638, 18.712], [6.282, 6.21, 20.934], [8.021, 4.804, 22.84], [9.774, 7.288, 24.599], [8.017, 2.083, 22.661], [4.523, 4.801, 22.848], [4.566, 7.551, 20.513], [9.772, 5.921, 23.126], [9.038, 7.372, 15.862], [6.273, 4.485, 24.662], [2.732, 6.164, 20.993], [4.521, 8.579, 24.236], [2.77, 0.948, 21.036], [9.775, 10.109, 19.279], [2.767, 2.038, 24.618], [6.257, 8.709, 20.733], [6.348, 3.442, 17.243], [6.007, 0.395, 17.339], [8.023, 7.334, 22.647], [3.029, 6.513, 14.134], [9.664, 9.953, 17.073], [6.217, 0.973, 20.908], [11.628, 8.914, 18.881], [11.525, 0.9, 19.056], [6.275, 7.287, 24.599], [9.795, 8.677, 20.694], [8.118, 2.305, 20.541], [4.521, 10.055, 22.852], [8.212, 3.751, 18.957], [4.181, 1.157, 18.954], [6.272, 5.92, 23.127], [2.73, 10.132, 19.476], [10.149, 9.45, 14.382], [4.43, 3.667, 18.816], [4.233, 6.35, 18.941], [2.929, 2.197, 16.552], [8.407, 6.31, 18.929], [1.636, 3.53, 16.485], [9.172, 5.678, 13.44], [6.744, 9.344, 15.155], [6.369, 4.588, 18.83], [9.283, 2.596, 11.675], [8.147, 0.996, 19.055], [9.852, 3.459, 20.794], [3.673, 7.653, 16.546], [3.027, 4.928, 13.301], [2.716, 3.483, 20.683], [11.512, 6.191, 19.028], [10.42, 8.549, 16.148], [8.644, 2.1, 16.379]]}, "run_times": ["melt and quench of 2 cells with the learned potential PET-MAD, 64 runs (162 atoms): 2,031 to 5,428 s each on 4 vCPUs (AMD EPYC, Intel Xeon).", "r²SCAN relaxation, 127 runs (162 atoms): 138 to 1,164 s each on 16 vCPUs (AMD EPYC, Intel Xeon).", "HSE06 single point, 4 runs (162 atoms): 661 to 1,314 s each on 16 vCPUs (AMD EPYC, Intel Xeon)."]}